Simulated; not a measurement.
{"formula": "SrZrSe3", "space_group": "Pnma", "property": "effective masses", "method": {"name": "r²SCAN+rVV10 without spin–orbit coupling or phonons, as the bare bands' conductivity masses, averaged over each edge's carriers at 300 K", "program": "The DFT code and BoltzTraP2 26.3.1"}, "notes": ["A carrier's mass is the harmonic mean over directions.", "The distance to the next band is the least at one k-point, among the states within 0.1 eV of the edge."], "caution": "Some of these results are doubtful; see the notes after them.", "values": {"electron_mass_mₑ": 0.58, "electron_masses_by_direction_mₑ": {"along b": 0.3, "along a": 0.84, "along c": 1.5}, "electron_density_of_states_mass_mₑ": 0.7, "effective_density_of_conduction_states_at_300_K_per_cm3": 1.5e+19, "conduction_bottom_at": "Γ", "distance_to_the_next_conduction_band_eV": 0.05, "hole_mass_mₑ": 0.45, "hole_masses_by_direction_mₑ": {"along a": 0.29, "along b": 0.42, "along c": 1.3}, "hole_density_of_states_mass_mₑ": 0.5, "effective_density_of_valence_states_at_300_K_per_cm3": 8.8e+18, "valence_top_at": "Γ", "distance_to_the_next_valence_band_eV": 0.1}, "structure": {"cell": {"a": 8.955, "b": 3.968, "c": 14.495}, "sites": [["Sr", "4c", 0.0619, 0.25, 0.1782], ["Zr", "4c", 0.3293, 0.25, 0.9429], ["Se", "4c", 0.2082, 0.25, 0.7813], ["Se", "4c", 0.3398, 0.25, 0.5139], ["Se", "4c", 0.4815, 0.25, 0.108]], "relaxed_in": "r²SCAN+rVV10", "starting_structure": "a calculated one from the Materials Project"}, "ground_state": {"method": "r²SCAN+rVV10", "program": "dft", "energy_above_hull_meV_per_atom": 0, "magnetic_order": "none"}, "notes_on_the_results": {"notes": ["The gap of these bands, 0.39 eV, is well under HSE06's with spin–orbit coupling, 0.71, so a light band's mass is probably too light.", "The remaining notes are on the crystal's structure and ground state.", "In r²SCAN+rVV10, a gap as narrow as this crystal's is often half the real one, or less."], "on_the_method": {"known_error": "These bands' gap is far from HSE06's, which our tests don't cover, and a light band's mass can then be off by a factor of two or more."}}, "run_times": {"this_property": ["r²SCAN+rVV10 single point with band energies, 6 runs (20 atoms, 48 k-points): from 10 s (bands at 32 k-points) to 60 s (bands at 320 k-points) on 16 vCPUs (AMD EPYC), summing to 3.5 min.", "BoltzTraP2, band interpolation and Boltzmann transport (20 atoms, 6 bands, 395 irreducible k-points): 8 s on 4 vCPUs (AMD EPYC).", "Together these used 56 vCPU-minutes."]}}